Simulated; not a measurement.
{"formula": "AlRhO3", "space_group": "P6_3/mmc", "property": "electronic permittivity and Born charges", "method": {"name": "HSE06 perturbation theory, with the ions held, on the structure from r²SCAN", "program": "dft", "known_error": "In our tests of HSE06 on 19 crystals without moments, the electronic permittivity was typically 2% from the measured one, and at worst 35% too low."}, "notes": ["The indices and the reflectance, at normal incidence, hold well below the gap and above the vibrations, and the polarisability is by Clausius and Mossotti's relation. A single permittivity is a mean over directions, and the single index and the reflectance follow from the mean electronic permittivity. The principal indices are listed lowest first, and the birefringence is their spread.", "Tensors have x along a and y in the plane of a and b, and a Born tensor is that of the atom at its site's listed position, with a row for each direction of the field. An element's sites are numbered in the structure's order.", "The structure's stability wasn't tested in HSE06.", "The remaining notes are on the crystal's structure and ground state.", "In our tests on compounds of Rh, Ir, Pd, Pt or Au with oxygen or a halogen, the gap in r²SCAN was typically 30 to 50% narrower than HSE06's, which may itself be too wide."], "values": {"electronic_permittivity": 4.86, "refractive_index": 2.2, "principal_refractive_indices": [1.938, 2.326, 2.326], "birefringence": 0.388, "reflectance_below_the_gap": 0.141, "electronic_polarisability_Å3_per_formula_unit": 6.64, "electronic_permittivity_tensor": [[5.41, 0, 0], [0, 5.41, 0], [0, 0, 3.76]], "born_charges_e": [{"site": "Al", "mean": 3.06, "tensor": [[2.58, 0, 0], [0, 2.58, 0], [0, 0, 4.02]]}, {"site": "Rh", "mean": 2.82, "tensor": [[3.53, 0, 0], [0, 3.53, 0], [0, 0, 1.4]]}, {"site": "O1", "mean": -2.03, "tensor": [[-2.03, 0, 0], [0, -2.03, 0], [0, 0, -2.01]]}, {"site": "O2", "mean": -1.93, "tensor": [[-2.04, 0, 0], [0, -2.04, 0], [0, 0, -1.71]]}]}, "structure": {"cell": {"a": 3.116, "c": 11.757}, "sites": [["Al", "2c", "1/3", "2/3", 0.25], ["Rh", "2a", 0, 0, 0], ["O", "2b", 0, 0, 0.25], ["O", "4f", "1/3", "2/3", 0.0861]], "relaxed_in": "r²SCAN", "starting_structure": "a calculated one from the Materials Project"}, "ground_state": {"method": "r²SCAN", "program": "dft", "energy_above_hull_meV_per_atom": 39, "magnetic_order": "none"}, "notes_on_the_results": {"notes": ["The remaining notes are on the crystal's structure and ground state.", "The crystal lies 39 meV per atom above another structure of this formula, one from our own calculations in space group P6_3/mmc too but with its atoms arranged differently."]}, "run_times": {"this_property": ["HSE06 single point (10 atoms, 72 k-points): 7 s on 16 vCPUs (AMD EPYC).", "HSE06 DFPT permittivity and Born charges with their ground state (10 atoms, 72 k-points, further k-points of its own for the field's response): 22 s on 16 vCPUs (AMD EPYC).", "Together these used 7.7 vCPU-minutes."]}}